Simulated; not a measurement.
{"formula": "VZnAl2", "space_group": "P4/mmm", "property": "magnetic moments under pressure", "method": {"name": "r²SCAN, from cells of slightly less and more volume with the shape and atoms relaxed, at 0 K", "program": "dft", "known_error": "In our tests of r²SCAN on three strongly magnetic metals, the net moment's fall with pressure was within 12% of the measured one in two of them, but three times too small in YFe₂, and in 29 crystals whose d ln m/d ln V was 1 or more, another meta-GGA found no magnetic order in half, and typically differed by a factor of two in the rest."}, "caution": "The crystal's structure or ground state is in some doubt; see the notes after the results.", "structure": {"cell": {"a": 3.937, "c": 3.724}, "sites": [["V", "1a", 0, 0, 0], ["Zn", "1c", 0.5, 0.5, 0], ["Al", "2e", 0, 0.5, 0.5]], "relaxed_in": "r²SCAN", "starting_structure": "a calculated one, made by putting other elements into a structure from the Materials Project or the Crystallography Open Database and relaxing it with the learned potential PET-OMat"}, "values": {"log_moment_slope_with_log_volume": 2.64, "hydrostatic_bulk_modulus_GPa": 108}, "ground_state": {"method": "r²SCAN", "program": "dft", "energy_above_hull_meV_per_atom": 45, "magnetic_order": "antiferromagnetic"}, "notes_on_the_results": {"notes": ["With 2% less and more volume (steps of 0.02 in ln V), and the shape and atoms relaxed, in the same magnetic order, the pressure changes by +2.25 and −2.07 GPa, which is a bulk modulus of 108 GPa. Each 1% of volume changes a by 0.30% and c by 0.39%.", "The integral of the spin density's size, which is 0.55 μB per atom, changes by −5.50% when squeezed and by +5.06% when stretched, so d ln m/d ln V is 2.64.", "The remaining notes are on the crystal's structure and ground state.", "Only some starts reach its moments, and DFT often gives such a metal moments that the real one lacks, so this one's may not be real.", "In its magnetic order, a distortion strains the crystal by up to 1.3%, which is averaged out in the structure that is given."]}, "run_times": {"this_property": ["r²SCAN relaxation in a fixed cell, 6 runs (8 atoms, 800 k-points, spin-polarised, 1 step): 5 to 12 s each on 16 vCPUs, summing to 53 s."]}}